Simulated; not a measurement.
{"formula": "CsNaZnI4", "space_group": "P2_1/m", "property": "relaxed structure and formation energy", "method": {"name": "r²SCAN+rVV10", "program": "our DFT code"}, "notes": ["A learned potential took the relaxation's first steps, and DFT finished it. No distortion of lower symmetry was looked for, except any that an order of spins or orbitals brings, so the crystal may be unstable against one.", "The values with spin–orbit coupling rest on a further run, with no atom moved. All the others leave it out. In our tests on six compounds, our DFT code and VASP differed by 0.01 eV per atom on average in the coupling's effect on the formation energy.", "The hull is built from a list of measured and predicted phases of these elements, in the same method. Most of those were relaxed by a learned potential and then loosely by DFT, which in a few left the potential's cell as it was.", "A label such as I1 counts that element's sites, in the structure's order.", "The formation energy is relative to bcc Cs, bcc Na, hcp Zn and solid I₂.", "Our list of phases has no other structure of this formula, so none was compared.", "The gap of a halide in r²SCAN+rVV10 is typically 25 to 35% too narrow, by our tests.", "With spin–orbit coupling a gap in r²SCAN+rVV10 is usually too narrow, so it needn't be nearer the real one than the gap without."], "values": {"formation_energy_eV_per_atom": -1.228, "energy_above_hull_meV_per_atom": 17, "cohesive_energy_eV_per_atom": 2.57, "band_gap_eV": 3.65, "gap_is_direct": true, "least_direct_gap_eV": 3.65, "density_g_per_cm3": 4.3, "volume_Å3_per_atom": 40.25, "magnetic_order": "none", "formation_energy_with_spin_orbit_eV_per_atom": -1.213, "band_gap_with_spin_orbit_eV": 3.42, "least_direct_gap_with_spin_orbit_eV": 3.42, "dimensions_of_bonding": 3, "is_polar": false, "nearest_neighbours_Å": {"Zn–I": 2.58, "Na–I": 3.08, "Cs–I": 3.7}, "neighbours": {"Cs": "9 I at 3.70 to 4.22 Å and 1 Zn at 4.12 Å", "Na": "6 I at 3.08 to 3.55 Å [NaI₆ trigonal prism]", "Zn": "4 I (1 at 2.58 and 3 at 2.62 Å) [ZnI₄ tetrahedron, angles 104 to 112°]", "I1": "1 Zn at 2.58 Å, 1 Na at 3.08 Å and 1 Cs at 3.70 Å", "I2": "1 Zn at 2.62 Å, 1 Na at 3.55 Å and 4 Cs (1 at 3.94, 2 at 4.16 and 1 at 4.22 Å)", "I3": "1 Zn at 2.62 Å, 2 Na at 3.23 and 3.40 Å and 2 Cs at 3.89 and 3.96 Å"}, "shortest_distances_of_other_pairs_Å": {"Na–Zn": 3.7}, "lowest_mixture_of_other_formulas": [{"formula": "Cs2ZnI4", "space_group": "P2_1/m", "share_of_atoms": 0.5, "formation_energy_eV_per_atom": -1.361, "structure_is_by_analogy": true}, {"formula": "NaI", "space_group": "Fm-3m", "share_of_atoms": 0.286, "formation_energy_eV_per_atom": -1.472, "structure_is_from": "the Materials Project"}, {"formula": "ZnI2", "space_group": "I4_1/acd", "share_of_atoms": 0.214, "formation_energy_eV_per_atom": -0.673, "structure_is_from": "the Materials Project"}], "energy_above_that_mixture_meV_per_atom": 17}, "structure": {"cell": {"a": 7.275, "b": 8.065, "c": 10.184, "beta": 109.44}, "sites": [["Cs", "2e", 0.236, 0.25, 0.0599], ["Na", "2e", 0.2195, 0.25, 0.5536], ["Zn", "2e", 0.7975, 0.25, 0.6794], ["I", "2e", 0.5527, 0.25, 0.4294], ["I", "2e", 0.6247, 0.25, 0.8674], ["I", "4f", 0.0318, -0.0057, 0.7185]], "relaxed_in": "r²SCAN+rVV10", "before_relaxation": {"source": "a calculated one from the Alexandria database", "space_group": "P2_1/m", "cell": {"a": 7.595, "b": 8.337, "c": 10.359, "beta": 108.45}, "sites": [["Cs", "2e", 0.2383, 0.25, 0.0602], ["Na", "2e", 0.2218, 0.25, 0.5562], ["Zn", "2e", 0.7903, 0.25, 0.6767], ["I", "2e", 0.5492, 0.25, 0.433], ["I", "2e", 0.6194, 0.25, 0.8633], ["I", "4f", 0.0183, 0.0003, 0.715]]}}, "notes_on_the_results": {"notes": ["Through its 6 I, Na shares edges with 2 Na and 2 Zn, and corners with 2 Zn. Through its 4 I, Zn shares edges with 2 Na, and corners with 2 Na. That count leaves out Cs.", "No moments survive from a start with parallel spins.", "The band gap is direct, at Γ."], "on_the_method": {"known_error": "On compounds with a large volume per atom in our tests, it missed measured formation enthalpies by 0.06 eV per atom and volumes by 1.7% on average. Its competing phases and elements may have used any of our builds. Put on one zero, their energies agreed within 0.13 meV per atom in nine of ten, but about one magnetic run in fifty ended in another state."}}, "run_times": {"relaxation_and_ground_state": ["The learned potential PET-MAD, first guess at the structure, which DFT may not use (14 atoms): 15 s on 4 vCPUs (AMD EPYC).", "Our DFT code, r²SCAN+rVV10 single point (14 atoms, 3×3×3 k-mesh, spin-polarised): 14 s on 16 vCPUs (Intel Xeon).", "Our DFT code, r²SCAN+rVV10 single point (14 atoms, 12 k-points): 17 s on 4 vCPUs (Intel Xeon).", "Our DFT code, r²SCAN+rVV10 relaxation, 2 runs (14 atoms): 14 s (3×3×3 k-mesh, 6 steps) and 19 s (72 k-points, 2 steps) on 16 vCPUs (Intel Xeon).", "Our DFT code, r²SCAN+rVV10 single point with band energies, 2 runs (14 atoms, 24 k-points): 14 s (bands at 51 k-points) and 16 s (bands at 16 k-points) on 16 vCPUs (Intel Xeon).", "Our DFT code, r²SCAN+rVV10+SOC single point with band energies, 2 runs (14 atoms, 12 k-points): 23 s (bands at 11 k-points) and 33 s (with a search for the band edges over many further k-points) on 16 vCPUs (Intel Xeon).", "Together these used 38 vCPU-minutes."]}}